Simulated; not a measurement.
{"material": "amorphous Ga₀.₈B₀.₂O₀.₉₁N₀.₃₉ on GaN", "family": "amorphous insulators on GaN and silicon carbide", "design": {"channel": "GaN", "host": "Ga", "guest": "B", "share": 0.2, "nitrogen": 0.3}, "what": "one cell of amorphous Ga₀.₈B₀.₂O₀.₉₁N₀.₃₉", "formula": "Ga45B11N22O51", "method": "Quenched from the melt with the learned potential PET-MAD, which also gave the vibrations, and relaxed with its cell in r²SCAN (our DFT code). The gap with vibrations is from one snapshot, so its difference from the gap at rest is noisy. A gap is at Γ. It passes over one filled level for every 20 anions, and up to as many empty ones that are spread over fewer than ten atoms. The optical permittivity is from r²SCAN in VASP.", "check_against_measurements": {"summary": "Barriers for holes were compared with 18 photoemission values from three groups, mostly of simple oxides on GaN. A change of insulator within one group's values was 0.63 eV off, against 1.03 eV for predicting no change, but among the metal oxides alone it was hardly better than predicting no change. Barriers for electrons failed the same check (1.6 eV off, no better than no change), and oxynitrides, the interface's own dipole and the other properties are unchecked.", "properties": {"barrier for holes": {"bar": "missed, with an error in a change of 0.63 eV, where 0.5 was allowed and predicting no change gives 1.03", "least_change_taken_as_resolved": "0.65 eV"}}, "failed": {"barrier for electrons": "an error in a change of 1.63 eV, against a bar of 0.50 and 1.60 for predicting no change"}}, "known_limit": "Against 12 measured cases on GaN and SiC, ten of this method's conduction edges were within about 0.8 eV, as often high as low. MgO's was about 3 eV too low, and that of an oxide of Al and Ti 1.5 eV too high. So a change in the barrier for electrons between insulators was no better than predicting none.", "caveats": ["By our own rule, a cell is partly crystallised if its cations' strongest Bragg peak is over half a perfect crystal's. Glassy ones have 0.15 to 0.4 of it, and some lie between.", "The hybrid's gaps of these glasses can miss those of real films by about 2 eV either way. Silica's is 9.9 eV against a measured 8.9 (Afanas'ev and Stesmans, 2000), and MgO's barriers on GaN are 2.3 eV for holes and 0.1 for electrons, against a measured 1.2 and 2.8 (Supardan and colleagues, 2019)."], "quench_ps": 14.7, "partly_crystallised": false, "density_g_cm3": 4.688, "optical_permittivity_zz": 3.747, "gap_ev": {"r2scan": 2.315, "hse06": 3.315, "dielectric_dependent_pbe0": 4.2, "dielectric_dependent_pbe0_with_vibrations": 3.914}, "cations": {"B": {"anions_around": 3.091, "median_bond_angstrom": 1.417}, "Ga": {"anions_around": 4.178, "median_bond_angstrom": 1.904}}, "largest_force_left_ev_angstrom": 0.048, "structure_from_learned_potential": {"lattice_angstrom": [[11.6, 0.0, 0.0], [0.0, 11.6, 0.0], [0.0, 0.0, 11.6]], "sites_fractional": [["O", 0.2977, 0.2904, 0.204], ["O", 0.8107, 0.8377, 0.2302], ["O", 0.2126, 0.9042, 0.7406], ["O", 0.3098, 0.9605, 0.1214], ["Ga", 0.8336, 0.8155, 0.8432], ["O", 0.954, 0.5191, 0.0437], ["O", 0.1027, 0.2558, 0.3745], ["Ga", 0.3235, 0.6474, 0.1051], ["O", 0.6343, 0.9848, 0.3138], ["B", 0.3334, 0.4896, 0.7793], ["Ga", 0.0214, 0.1632, 0.2708], ["Ga", 0.1718, 0.32, 0.8587], ["Ga", 0.0278, 0.5721, 0.9003], ["Ga", 0.003, 0.3912, 0.4253], ["Ga", 0.8419, 0.0157, 0.7035], ["B", 0.5734, 0.3393, 0.7233], ["N", 0.8808, 0.4678, 0.7074], ["O", 0.8693, 0.0653, 0.8602], ["B", 0.099, 0.2095, 0.0503], ["Ga", 0.7633, 0.229, 0.1708], ["O", 0.1298, 0.691, 0.9228], ["O", 0.3105, 0.423, 0.4154], ["O", 0.0838, 0.325, 0.0582], ["N", 0.1318, 0.1667, 0.9331], ["B", 0.5477, 0.9142, 0.2634], ["Ga", 0.7999, 0.9928, 0.2638], ["O", 0.9522, 0.6936, 0.2951], ["Ga", 0.9733, 0.7867, 0.609], ["O", 0.5894, 0.8678, 0.545], ["O", 0.4872, 0.0222, 0.7202], ["N", 0.5244, 0.2871, 0.8293], ["B", 0.3994, 0.6832, 0.871], ["O", 0.1591, 0.2196, 0.7173], ["O", 0.6941, 0.657, 0.3572], ["Ga", 0.7579, 0.0364, 0.9713], ["Ga", 0.3645, 0.1398, 0.4837], ["O", 0.7922, 0.0754, 0.1266], ["N", 0.8748, 0.6591, 0.8673], ["N", 0.3808, 0.9717, 0.914], ["O", 0.0977, 0.1291, 0.1364], ["B", 0.9297, 0.7901, 0.2138], ["Ga", 0.008, 0.1459, 0.8218], ["O", 0.3694, 0.5438, 0.22], ["O", 0.1846, 0.0151, 0.3528], ["N", 0.8421, 0.7704, 0.5256], ["O", 0.9796, 0.8473, 0.7623], ["Ga", 0.5781, 0.5387, 0.5857], ["O", 0.9977, 0.0626, 0.6776], ["Ga", 0.8495, 0.6369, 0.0258], ["N", 0.6996, 0.6516, 0.0885], ["N", 0.5915, 0.4881, 0.2992], ["O", 0.7718, 0.8752, 0.9826], ["Ga", 0.7125, 0.788, 0.6152], ["O", 0.4157, 0.7539, 0.7818], ["Ga", 0.8253, 0.1567, 0.4509], ["O", 0.9149, 0.2699, 0.2092], ["O", 0.7534, 0.0779, 0.5785], ["Ga", 0.6012, 0.0186, 0.6076], ["O", 0.3394, 0.8189, 0.5578], ["N", 0.0621, 0.439, 0.8178], ["Ga", 0.617, 0.3646, 0.9469], ["Ga", 0.2405, 0.0365, 0.9776], ["Ga", 0.5664, 0.1381, 0.3478], ["O", 0.497, 0.2706, 0.215], ["N", 0.0777, 0.4642, 0.2826], ["O", 0.5074, 0.4576, 0.0429], ["Ga", 0.2004, 0.7488, 0.5349], ["Ga", 0.7391, 0.3777, 0.3753], ["O", 0.3144, 0.2631, 0.5829], ["N", 0.4315, 0.7098, 0.9958], ["Ga", 0.7666, 0.5632, 0.7848], ["Ga", 0.1014, 0.8053, 0.0868], ["O", 0.6972, 0.4629, 0.5083], ["Ga", 0.4909, 0.1025, 0.874], ["N", 0.868, 0.3097, 0.478], ["Ga", 0.0483, 0.9396, 0.3742], ["Ga", 0.4679, 0.7972, 0.4735], ["O", 0.9443, 0.5413, 0.4778], ["Ga", 0.2016, 0.3617, 0.3024], ["Ga", 0.1057, 0.6244, 0.2811], ["Ga", 0.4358, 0.8819, 0.0391], ["N", 0.9215, 0.0547, 0.358], ["O", 0.6798, 0.3006, 0.6932], ["O", 0.9269, 0.2766, 0.7826], ["N", 0.4985, 0.6289, 0.4482], ["Ga", 0.3561, 0.5719, 0.3791], ["O", 0.6664, 0.6417, 0.6703], ["O", 0.3688, 0.5705, 0.8593], ["B", 0.4021, 0.2951, 0.8651], ["Ga", 0.9809, 0.4087, 0.157], ["O", 0.3018, 0.5239, 0.6705], ["Ga", 0.2604, 0.4147, 0.5686], ["Ga", 0.0154, 0.5297, 0.6256], ["O", 0.6145, 0.0835, 0.9629], ["N", 0.7064, 0.2157, 0.3316], ["O", 0.5107, 0.4219, 0.664], ["Ga", 0.1273, 0.9825, 0.6265], ["N", 0.7418, 0.8933, 0.7349], ["Ga", 0.485, 0.4282, 0.1931], ["N", 0.1917, 0.7027, 0.167], ["O", 0.1038, 0.4148, 0.5564], ["N", 0.3185, 0.3755, 0.8281], ["O", 0.0902, 0.6718, 0.638], ["O", 0.1242, 0.915, 0.9743], ["O", 0.5212, 0.1165, 0.5058], ["N", 0.396, 0.1312, 0.3214], ["O", 0.3726, 0.2009, 0.9316], ["Ga", 0.3132, 0.993, 0.2732], ["B", 0.5936, 0.5915, 0.3692], ["B", 0.2345, 0.1919, 0.6388], ["O", 0.9439, 0.752, 0.095], ["Ga", 0.7928, 0.3707, 0.6095], ["N", 0.6537, 0.5084, 0.8791], ["N", 0.5562, 0.8764, 0.1487], ["O", 0.0203, 0.8755, 0.2283], ["O", 0.83, 0.4668, 0.2673], ["O", 0.2487, 0.0824, 0.588], ["N", 0.085, 0.8699, 0.5183], ["O", 0.4484, 0.8911, 0.3326], ["O", 0.2183, 0.6505, 0.409], ["Ga", 0.8512, 0.654, 0.419], ["B", 0.3899, 0.2317, 0.2429], ["O", 0.7136, 0.3268, 0.064], ["Ga", 0.3781, 0.9056, 0.7635], ["B", 0.9556, 0.3884, 0.7775], ["Ga", 0.5726, 0.5953, 0.986], ["Ga", 0.1167, 0.8236, 0.8404], ["Ga", 0.7141, 0.5545, 0.2137], ["Ga", 0.6976, 0.8139, 0.1105]]}, "structure_after_r2scan": {"lattice_angstrom": [[11.376, 0.202, -0.036], [0.202, 11.748, 0.18], [-0.036, 0.18, 11.617]], "sites_fractional": [["O", 0.3028, 0.3019, 0.2037], ["O", 0.8071, 0.8402, 0.2296], ["O", 0.2105, 0.9063, 0.7415], ["O", 0.2984, 0.9514, 0.13], ["Ga", 0.8221, 0.8182, 0.8403], ["O", 0.9592, 0.5217, 0.0444], ["O", 0.1163, 0.252, 0.3826], ["Ga", 0.3218, 0.6399, 0.1044], ["O", 0.6327, 0.989, 0.306], ["B", 0.3288, 0.5005, 0.7767], ["Ga", 0.046, 0.1523, 0.2799], ["Ga", 0.175, 0.3176, 0.859], ["Ga", 0.0291, 0.5725, 0.8979], ["Ga", 0.0078, 0.3859, 0.4293], ["Ga", 0.8455, 0.0164, 0.7014], ["B", 0.5762, 0.3423, 0.7236], ["N", 0.8783, 0.4722, 0.7043], ["O", 0.8673, 0.0686, 0.8539], ["B", 0.1021, 0.2123, 0.0502], ["Ga", 0.7771, 0.2285, 0.1733], ["O", 0.1246, 0.6938, 0.9201], ["O", 0.3196, 0.4207, 0.4229], ["O", 0.0876, 0.3262, 0.0579], ["N", 0.1258, 0.1682, 0.9341], ["B", 0.5453, 0.918, 0.2624], ["Ga", 0.8024, 0.9939, 0.261], ["O", 0.9467, 0.6884, 0.2932], ["Ga", 0.971, 0.7874, 0.6099], ["O", 0.5821, 0.8686, 0.543], ["O", 0.4818, 0.0247, 0.7255], ["N", 0.5292, 0.2937, 0.8311], ["B", 0.3949, 0.6871, 0.8725], ["O", 0.1622, 0.2151, 0.7211], ["O", 0.6963, 0.6528, 0.3523], ["Ga", 0.7597, 0.0427, 0.9706], ["Ga", 0.3695, 0.1431, 0.4857], ["O", 0.8001, 0.0768, 0.1231], ["N", 0.8692, 0.6623, 0.8637], ["N", 0.3726, 0.9759, 0.9234], ["O", 0.1179, 0.1307, 0.1369], ["B", 0.9257, 0.7876, 0.2135], ["Ga", 0.0094, 0.1493, 0.8146], ["O", 0.371, 0.5405, 0.2243], ["O", 0.1684, 0.0216, 0.3438], ["N", 0.84, 0.7692, 0.5243], ["O", 0.97, 0.8509, 0.759], ["Ga", 0.5783, 0.5402, 0.5834], ["O", 0.0011, 0.064, 0.6743], ["Ga", 0.8503, 0.639, 0.0238], ["N", 0.6985, 0.656, 0.087], ["N", 0.5977, 0.4862, 0.3003], ["O", 0.7662, 0.8805, 0.9771], ["Ga", 0.708, 0.7875, 0.6122], ["O", 0.416, 0.7611, 0.7861], ["Ga", 0.8305, 0.1557, 0.4498], ["O", 0.931, 0.2608, 0.2139], ["O", 0.7564, 0.079, 0.5762], ["Ga", 0.6052, 0.0109, 0.6176], ["O", 0.3334, 0.811, 0.5494], ["N", 0.0608, 0.4389, 0.8196], ["Ga", 0.62, 0.3668, 0.9478], ["Ga", 0.2253, 0.0331, 0.9904], ["Ga", 0.5714, 0.1379, 0.3487], ["O", 0.5036, 0.2682, 0.2221], ["N", 0.0789, 0.4592, 0.2859], ["O", 0.511, 0.4583, 0.048], ["Ga", 0.1983, 0.738, 0.5355], ["Ga", 0.7397, 0.3758, 0.3743], ["O", 0.3204, 0.2586, 0.59], ["N", 0.4266, 0.7082, 0.9972], ["Ga", 0.7638, 0.5656, 0.7836], ["Ga", 0.0972, 0.7997, 0.0848], ["O", 0.6992, 0.4634, 0.507], ["Ga", 0.4825, 0.1014, 0.8789], ["N", 0.872, 0.3067, 0.4795], ["Ga", 0.0424, 0.9308, 0.3737], ["Ga", 0.4658, 0.7955, 0.4697], ["O", 0.9446, 0.5374, 0.4753], ["Ga", 0.2093, 0.362, 0.3119], ["Ga", 0.1018, 0.6167, 0.2814], ["Ga", 0.427, 0.8773, 0.0463], ["N", 0.9227, 0.0515, 0.3567], ["O", 0.6837, 0.3008, 0.6932], ["O", 0.9279, 0.2819, 0.7751], ["N", 0.4992, 0.6286, 0.4444], ["Ga", 0.356, 0.5695, 0.3813], ["O", 0.6616, 0.6438, 0.6667], ["O", 0.3592, 0.5784, 0.8577], ["B", 0.4044, 0.303, 0.8589], ["Ga", 0.9832, 0.4052, 0.16], ["O", 0.3, 0.5342, 0.6651], ["Ga", 0.2704, 0.4126, 0.5778], ["Ga", 0.0157, 0.5279, 0.6232], ["O", 0.6091, 0.0817, 0.9675], ["N", 0.7121, 0.2156, 0.3318], ["O", 0.5095, 0.425, 0.661], ["Ga", 0.1302, 0.9815, 0.6183], ["N", 0.7334, 0.9003, 0.7238], ["Ga", 0.4893, 0.4255, 0.1983], ["N", 0.1865, 0.6919, 0.1648], ["O", 0.1099, 0.4125, 0.5609], ["N", 0.317, 0.3847, 0.8203], ["O", 0.0862, 0.6677, 0.638], ["O", 0.115, 0.9135, 0.9743], ["O", 0.5271, 0.1129, 0.507], ["N", 0.3924, 0.133, 0.3224], ["O", 0.367, 0.2091, 0.9205], ["Ga", 0.309, 0.9998, 0.2758], ["B", 0.5962, 0.5878, 0.3688], ["B", 0.2356, 0.1891, 0.6395], ["O", 0.9385, 0.7534, 0.0941], ["Ga", 0.798, 0.3687, 0.6106], ["N", 0.6534, 0.5111, 0.8808], ["N", 0.5517, 0.8734, 0.1522], ["O", 0.019, 0.8673, 0.2297], ["O", 0.8326, 0.4547, 0.2557], ["O", 0.2464, 0.0849, 0.582], ["N", 0.0845, 0.8671, 0.5194], ["O", 0.4453, 0.8977, 0.3338], ["O", 0.2125, 0.6446, 0.409], ["Ga", 0.8501, 0.6549, 0.4216], ["B", 0.3922, 0.2346, 0.2446], ["O", 0.7254, 0.3188, 0.0572], ["Ga", 0.3754, 0.9123, 0.7758], ["B", 0.9548, 0.3924, 0.7769], ["Ga", 0.5731, 0.5956, 0.9886], ["Ga", 0.1107, 0.8288, 0.8398], ["Ga", 0.7187, 0.5566, 0.2124], ["Ga", 0.6967, 0.8168, 0.1083]]}, "run_times": ["r²SCAN and HSE06 on the channel's crystal in our DFT code (4 atoms): 11 s on 16 vCPUs (Intel Xeon).", "melt, quench and vibrations of the glass with PET-MAD, 6 runs (129 atoms): 1,015 to 3,380 s each on 4 vCPUs (AMD EPYC, Intel Xeon).", "r²SCAN relaxation of the glass in our DFT code, 6 runs (129 atoms): 356 to 575 s each on 16 vCPUs (Intel Xeon).", "levels of the glass in our DFT code, once with HSE06 and twice with dielectric-dependent PBE0, 6 runs (129 atoms): 550 to 1,030 s each on 16 vCPUs (Intel Xeon).", "melt and quench of the insulator on the channel with PET-MAD, 10 runs (314 atoms): 778 to 2,896 s each on 16 vCPUs (AMD EPYC, Intel Xeon).", "r²SCAN relaxation of the stack in our DFT code, 10 runs (404 atoms): 396 to 1,041 s each on 16 vCPUs (Intel Xeon)."]}